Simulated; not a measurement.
{"formula": "K2ZnSb(SH)S3", "space_group": "P-1", "property": "effective masses", "method": {"name": "r²SCAN without spin–orbit coupling or phonons, as the bare bands' conductivity masses, averaged over each edge's carriers at 300 K", "program": "The DFT code and BoltzTraP2 26.3.1", "known_error": "In our tests against HSE06 with spin–orbit coupling, r²SCAN's mean masses were 8% off for the electrons of 12 semiconductors and 13% off for the holes of nine, which were mostly too light."}, "notes": ["A carrier's mass is the harmonic mean over directions.", "The distance to the next band is the least at one k-point, among the states within 0.1 eV of the edge.", "Spin–orbit coupling on its heavy atoms can change the masses markedly.", "Coordinates of k are in the reciprocal axes of the conventional cell.", "The remaining notes are on the crystal's structure and ground state.", "The gap in r²SCAN is typically 20 to 30% too narrow, by our tests."], "structure": {"cell": {"a": 7.101, "b": 7.383, "c": 8.703, "alpha": 78.2, "beta": 89.04, "gamma": 86.51}, "sites": [["K", "2i", 0.205, 0.154, 0.0563], ["K", "2i", 0.268, 0.8866, 0.5828], ["Zn", "2i", 0.2617, 0.6241, 0.2147], ["Sb", "2i", 0.2523, 0.395, 0.6188], ["H", "2i", 0.4009, 0.6319, 0.9069], ["S", "2i", 0.0062, 0.8049, 0.2948], ["S", "2i", 0.2192, 0.6129, 0.9501], ["S", "2i", 0.3041, 0.3216, 0.3589], ["S", "2i", 0.4956, 0.1804, 0.7573]], "relaxed_in": "r²SCAN", "starting_structure": "a calculated one from the Open Quantum Materials Database"}, "values": {"electron_mass_mₑ": 0.94, "electron_masses_by_direction_mₑ": {"at 13° from a": 0.48, "at 18° from [011]": 1.4, "at 8° from [01−1]": 2.6}, "electron_density_of_states_mass_mₑ": 1.1, "effective_density_of_conduction_states_at_300_K_per_cm3": 3.1e+19, "conduction_bottom_at": "zone-boundary point k = (0, 0.5, 0)", "distance_to_the_next_conduction_band_eV": 0.11, "hole_mass_mₑ": 2.9, "hole_masses_by_direction_mₑ": {"at 8° from [011]": 1.5, "at 6° from the normal to the bc plane": 3.5, "at 18° from [01−1]": 10}, "hole_density_of_states_mass_mₑ": 4.9, "effective_density_of_valence_states_at_300_K_per_cm3": 2.7e+20, "valence_top_at": "near k = (0.02, 0.17, 0.34)", "distance_to_the_next_valence_band_eV": 0.0}, "ground_state": {"method": "r²SCAN", "program": "dft", "energy_above_hull_meV_per_atom": 0, "magnetic_order": "none"}, "run_times": {"this_property": ["r²SCAN single point with band energies, 5 runs (18 atoms, 24 k-points): from 10 s (bands at 61 k-points) to 27 s (bands at 320 k-points) on 16 vCPUs (AMD EPYC), summing to 1.8 min.", "r²SCAN single point with band energies (18 atoms, 24 k-points, bands at 1 k-point): 11 s on 4 vCPUs (AMD EPYC).", "BoltzTraP2, band interpolation and Boltzmann transport (18 atoms, 10 bands, 566 irreducible k-points): 9 s on 4 vCPUs (AMD EPYC).", "Together these used 30 vCPU-minutes."]}}